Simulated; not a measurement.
{"film": "amorphous In–Zn oxide (In:Zn = 1:1)", "defect": "one H in an oxygen vacancy", "method": "Plane-wave PAW DFT in VASP 6.6.1, with the potentials In_d, Ga_d_GW, Zn, O and H, at 450 eV, in a periodic amorphous cell of about 72 metal atoms, made self-consistent at the one k-point (¼, ¼, ¼). Each run begins with a rough one in PBEsol, which in a charged cell gives a BRMIX warning, as it starts from neutral atoms. Every run is a single point at a structure that r²SCAN relaxed in our DFT code, in a cell that a learned potential had quenched. A defect's structure is a minimum from a search about one site. It needn't be the lowest there, nor its charge the stable one. The cell has one defect for about 100 O, and a uniform background cancels any charge. Its O are matched to the perfect film's by the least movement, which also names any vacant site, and a distance from the defect is from the nearest of that site and its H. r²SCAN and LAK are meta-GGAs, and HSE06 is a screened hybrid. A quadrupole coupling, as NMR sees it, is C_Q = eQV_zz/h, where V_zz is the largest principal value in size of the electric field gradient at the nucleus, with the atoms at rest and no spin. η is that tensor's asymmetry, from 0 to 1, and near 1 the sign of C_Q means little. Q is 2.85783 for ²H, −25.58 for ¹⁷O, 772 for ¹¹⁵In, 107 for ⁷¹Ga and 122 for ⁶⁷Zn, in mb (Pyykkö, Mol. Phys. 116, 1328, 2018), the last good to 8%. The cores are frozen, so their polarisation is left out. The atoms described are any H, any hydroxyl's O, the nearest metal to any H on metal and, where electrons are trapped, the nearby metal or pair of metals whose spheres gain most s electrons in r²SCAN. Beside an H, those must also match the metals that hold the electrons in our DFT code. If that leaves no O or no metal, the most changed one is added, which is that within 4 Å whose 1s level the defect moves most, up or down. In, Ga and Zn count as bonded to O within 2.65, 2.35 and 2.5 Å, and to H within 2.45, 2.2 and 2.25, and H to O within 1.3.", "film's_making": "The film is modelled by 7 cubic, periodic and stoichiometric cells of 162 atoms, with no surface and no hydrogen of their own. A learned potential cooled each from a melt, at 10 K/ps from 1,900 to 700 K, at no pressure. 5 more of this film's cells were dropped for beginning to crystallise. r²SCAN relaxed the cells to zero pressure, though a cube keeps a shear stress of about 1 GPa, and aged them: it put a vacancy (neutral, and +2) or a proton at each O, or a hydride beside each metal atom, relaxed, undid that and relaxed again, and kept any form that was over 0.04 eV lower with no O–O or metal–metal bond. A wider search can still find lower ones. A sputtered or ALD film isn't made so, and its structure may differ.", "known_errors": "Against PySCF's r²SCAN with all electrons in 11 small molecules, the gradients at In, Ga and Zn were on average 10 to 12% too small with the usual potentials, and 2 to 4% with semicore ones, which free the next s and p shells. With either they were about 4% too small at O, and 3% too large at H. In four cells of amorphous InGaZnO₄, semicore potentials raised In's by 10%, Ga's by 9% and Zn's by 4%. No value here is corrected for that. In five defects' cells with the usual potentials, a cutoff of 600 eV or four k-points moved an element's in r²SCAN by under 1% on average. No larger cell was tried, and no second code has repeated a film.", "lab_check": "Against seven measured couplings of Zn, Ga and O in crystalline oxides and hydroxides, r²SCAN's median miss was 20%, which misses our bar of 15%, LAK's 20% and HSE06's 18%. r²SCAN's were 20 to 26% too small at three Ga, 43% at the one Zn, and up to 17% too large at three O. With semicore potentials, which we tried afterwards, its median miss was 18%. We found none at In or H, or in a film.", "series": "Quadrupole couplings: single H atoms in oxygen vacancies in amorphous In–Zn oxide (In:Zn = 1:1)", "cell": {"name": "cell 5, site 127", "atoms_with_no_defect": "In36 Zn36 O90", "side_Å": 12.79, "film's_density_g/cm³": 6.32}, "charge": "+1", "hydrogen_is": "H on metal", "metals_about_the_vacant_site_in_the_perfect_film": "InZn2", "atoms_within_4_Å_of_the_defect_or_described_below,_by_their_numbers_in_this_cell,_xyz_in_Å": "the vacant site: 0.34 0.14 0.31; H 161: 0.00 0.00 0.00; Zn 51: -0.35 1.33 -0.82; Zn 55: 0.74 -1.28 -0.85; In 12: 1.47 0.81 2.37; O 98: 0.81 -1.11 2.57; O 149: 2.45 -1.69 0.16; O 110: -0.14 -2.82 0.05; O 124: 1.04 2.80 -0.71; O 132: -2.17 -1.18 1.73; O 152: -0.28 1.39 -2.77; O 76: 3.08 1.32 1.24; O 151: 0.22 2.41 2.50; O 81: -2.10 2.34 -0.90; O 100: 0.90 -1.59 -2.72; In 32: 1.32 -2.88 1.65; Zn 49: 3.80 -0.40 0.76; Zn 40: 2.82 2.89 0.17; In 3: -1.03 -1.36 3.50; Zn 46: 0.48 -0.06 -3.79; In 30: -2.15 -3.06 0.82; Zn 56: 1.22 2.63 -2.71", "nuclei": [{"nucleus": "²H of atom 161", "is": "an H on metal", "neighbours_(and_how_many_O_each_metal_has)": "Zn at 1.60 Å (3 O), Zn at 1.71 Å (3 O); nearest O at 2.83 and 2.91 Å", "C_Q_MHz": {"r²SCAN": 0.063, "LAK": 0.065, "HSE06": 0.065}, "η": {"r²SCAN": 0.5, "LAK": 0.5, "HSE06": 0.51}}, {"nucleus": "¹⁷O of atom 151", "is": "the most changed O within 4 Å", "neighbours_(and_how_many_O_each_metal_has)": "Zn at 1.90 Å (4 O), Zn at 1.99 Å (5 O), In at 2.03 Å (4 O)", "from_the_defect_Å": 3.15, "in_the_perfect_film": "Zn at 1.89 Å (4 O), Zn at 1.96 Å (5 O), In at 2.06 Å (5 O)", "moved_from_there_Å": 0.06, "in_the_perfect_film_in_r²SCAN": {"C_Q_MHz": -3.21, "η": 0.66}, "C_Q_MHz": {"r²SCAN": -3.39, "LAK": -3.17, "HSE06": -3.6}, "η": {"r²SCAN": 0.76, "LAK": 0.75, "HSE06": 0.75}}, {"nucleus": "⁶⁷Zn of atom 51", "is": "the nearest metal to an H on metal", "neighbours": "O at 1.95, 2.02 and 2.02 Å; H at 1.60 Å; nearest metal Zn at 2.77 Å", "from_the_defect_Å": 1.6, "in_the_perfect_film": "O at 1.84, 1.98, 1.99 and 2.06 Å; nearest metal Zn at 2.80 Å", "moved_from_there_Å": 0.15, "in_the_perfect_film_in_r²SCAN": {"C_Q_MHz": -27.6, "η": 0.44}, "C_Q_MHz": {"r²SCAN": -16.9, "LAK": -17.1, "HSE06": -18.2}, "η": {"r²SCAN": 0.16, "LAK": 0.16, "HSE06": 0.14}}], "other_atoms_within_4_Å": {"columns": "the atom (and its neighbours), its distance from the defect in Å, C_Q in MHz in the perfect film in r²SCAN, the same here in r²SCAN, LAK and HSE06, and η here in r²SCAN", "rows": ["Zn 55 (3 O and 1 H, was 4 O) 1.71 -23.3 -16.5 -16.7 -17.1 0.21", "In 12 (4 O, was 5 O) 2.44 143 282 280 301 0.35", "O 98 (In3, was In3Zn) 2.62 3.52 5.94 5.52 6.21 0.43", "O 149 (InZn3) 2.79 2.40 2.05 1.96 2.16 0.40", "O 110 (In2Zn2) 2.83 -2.49 -2.17 -2.13 -2.31 0.75", "O 124 (InZn3) 2.93 -1.65 -1.80 -1.67 -1.93 0.29", "O 132 (In3) 3.02 6.26 5.81 5.38 6.07 0.35", "O 152 (InZn3) 3.12 -2.66 -2.36 -2.21 -2.47 0.16", "O 76 (InZn2, was In2Zn2) 3.12 4.54 4.53 4.08 4.79 0.61", "O 81 (In3Zn) 3.27 2.86 2.59 2.40 2.74 0.80", "O 100 (InZn2) 3.27 4.41 4.35 3.91 4.61 0.45", "In 32 (5 O) 3.45 -81 -139 -138 -145 0.66", "Zn 49 (4 O) 3.53 -17.1 11.6 11.8 11.9 0.84", "Zn 40 (4 O) 3.71 16.8 15.8 16.2 16.1 0.43", "In 3 (5 O, was 6 O) 3.78 99 176 174 184 0.65", "Zn 46 (4 O) 3.82 18.5 17.3 17.7 17.9 0.58", "In 30 (5 O) 3.83 177 175 174 183 0.87", "Zn 56 (4 O) 3.96 -22.9 -24.7 -24.8 -25.7 0.85"]}, "run_times": ["r²SCAN ground state, with core levels and field gradients, in VASP, 2 runs (162 atoms): 423 to 1,143 s each on 16 vCPUs (AMD EPYC, Intel Xeon).", "LAK ground state, with core levels and field gradients, in VASP (162 atoms): 750 s on 16 vCPUs (AMD EPYC).", "HSE06 ground state, with core levels and field gradients, in VASP (162 atoms): 2,757 s on 16 vCPUs (AMD EPYC)."]}